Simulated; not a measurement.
{"title": "The residual resistivity of NiSi2 (fluorite) with Cl on sites of Si, 2.9 for each 100 of all its sites, which is 4% of its Si sites", "composition, at.%": {"Ni": 33.3, "Si": 63.8, "Cl": 2.9}, "the perfect crystal": "NiSi2 (fluorite), Fm-3m (225)", "series": ["The residual resistivity of NiSi2 (fluorite) with Cl on sites of Si", "The residual resistivity of NiSi2 (fluorite) with defects, about 3 for each 100 of all the crystal's sites", "The residual resistivity of silicides with Cl on sites of Si, about 3 for each 100 of all the crystal's sites"], "method": "The Kubo–Greenwood formula, summed by our own script on the levels and velocities of plane-wave PAW DFT in VASP 6.6.1, in r²SCAN, PBEsol and LDA, all on structures that PBEsol relaxed at 400 eV on 2×2×2 k-points. Each method has one self-consistent run on each cell, on 8 other inequivalent k-points, at 400 eV, with a Gaussian smearing of 0.1 eV and the PBE PAW datasets Si, Cl and Ni. These cells have no spin, since PBEsol, begun with parallel moments, had kept none over 0.15 μB by the end of its relaxation, though its iterations can lose weak ones. A periodic cell conducts perfectly by itself, so each one's conductivity, as a mean over directions, was summed with an added scattering rate η of 0.1 to 0.5 eV (a Lorentzian's half width), and fitted to 1/(ρ + aη) + cη. The result is the cells' mean ρ, and the extrapolation is our own. The atoms are at rest, so it leaves out phonons, as well as grain boundaries, surfaces, spin–orbit coupling and localisation beyond the cell.", "structures found by": "Three supercells of different shapes each had 69 Ni and 138 Si sites. In each, 6 random Si atoms were replaced by Cl. Each cell was shaken and relaxed on the learned potential PET-MAD, and PBEsol then relaxed its atoms and its cell. The disorder is frozen in, and wasn't annealed. We didn't calculate whether the crystal would hold so much, or would hold it in this form, so a real film may instead have other defects, clusters or a second phase.", "our tests": "We compared about 680 of our results with about 3 defects for each 100 sites, in PBEsol, with the dilute limit by another method and program, which they needn't match exactly. In hosts with ample carriers, about 530 defects with no spin gave a median of 0.99 times that limit, with four fifths between 0.78 and 1.22 times, and all between 0.3 and 2.5. Another 70 weak scatterers, whose limit is under 5 µΩ·cm, gave 0.8 to 2.3 times, and 34 that were run with spin 0.2 to 1.9. In semimetals and other hosts with few carriers, 46 gave 0.1 to 3.3 times. That leaves out the cases that we call unresolved and ten whose guests lay in another place, and no larger amount was compared. The functionals share these errors, so their spread is no bound on them.", "lab check": "This method narrowly passed its lab check on crystals. r²SCAN (or PBEsol, for three with moments) was off by a factor of 1.32 on average, where our limit for passing is 1.35, against the measured residual resistivities of 21 crystals with 2 to 26% of vacancies or solutes. It gave 0.6 to 1.3 times the measured value, but 3.5 times for one nitride whose perfect crystal is unstable. It put in the right order all ten pairs that differ only in amount, and whose measured values differ by over 20%. None had interstitials or exchanged atoms, and none was of NiAl, TiN, Ru, Mo, Rh or Ir.", "doubts": ["Some of these results are doubtful; see the notes after them."], "results": {"r²SCAN": {"the residual resistivity, in µΩ·cm": 68.6, "the same from each cell alone, µΩ·cm": [54.5, 63.7, 87.5], "the same from η of 0.2 to 0.6 eV, µΩ·cm": 73.5, "the same for the perfect crystal, which should give zero, µΩ·cm": 1.5, "states at the Fermi level, per eV and atom": 0.26, "the perfect crystal's states there": 0.26}, "PBEsol": {"the residual resistivity, in µΩ·cm": 60.8, "the same from each cell alone, µΩ·cm": [52.6, 60.0, 69.8], "the same from η of 0.2 to 0.6 eV, µΩ·cm": 65.3, "the same for the perfect crystal, which should give zero, µΩ·cm": 0.9, "states at the Fermi level, per eV and atom": 0.29, "the perfect crystal's states there": 0.31}, "LDA": {"the residual resistivity, in µΩ·cm": 59.8, "the same from each cell alone, µΩ·cm": [53.3, 59.1, 67.0], "the same from η of 0.2 to 0.6 eV, µΩ·cm": 64.0, "the same for the perfect crystal, which should give zero, µΩ·cm": 0.8, "states at the Fermi level, per eV and atom": 0.29, "the perfect crystal's states there": 0.31}}, "the methods' range, as % of their mean": 14, "the resistivity over the number of defects for each 100 of all the sites, µΩ·cm": {"r²SCAN": 24, "PBEsol": 21, "LDA": 21}, "each element's rough share of the states at the Fermi level within the atoms' spheres, in r²SCAN, %": {"Ni": 66, "Si": 32, "Cl": 2}, "the relaxed cells, in PBEsol": {"density, g/cm³": 4.81, "the perfect crystal's density, g/cm³": 4.87, "swelling over the perfect crystal with as many sites, % by volume (unsure by 0.5 points or more)": 1.8, "the largest principal strain of any cell against the perfect crystal, at equal volumes, % (unsure by up to 2 points)": 0.8, "rms move of the atoms from their sites, Å": 0.19, "shortest and typical distance from an atom of the first element to the nearest of the second, Å": {"Cl–Cl": [2.79, 3.23], "Cl–Ni": [2.18, 2.24], "Cl–Si": [2.1, 2.54], "Ni–Ni": [3.53, 3.73], "Ni–Si": [2.2, 2.3], "Si–Si": [2.47, 2.64]}}, "the first cell": {"vectors, Å": [[5.397, -8.086, 8.094], [-10.86, -8.191, -2.759], [8.09, -8.172, -10.874]], "atoms, Å": [["Si", 3.95, -12.19, -6.75], ["Si", 4.0, -12.16, -9.51], ["Si", 6.76, -9.51, -6.8], ["Si", 6.77, -9.49, -9.5], ["Si", -1.25, -15.0, -9.54], ["Si", 1.23, -17.72, -6.82], ["Si", 4.01, -14.93, -4.14], ["Si", 3.99, -14.96, -6.77], ["Si", 6.73, -12.22, -4.12], ["Si", 6.76, -12.15, -6.75], ["Si", -1.41, -17.67, -6.9], ["Si", -1.39, -17.69, -9.56], ["Si", 1.27, -14.99, -6.75], ["Si", 3.97, -17.64, -4.17], ["Si", 6.73, -14.91, -1.4], ["Si", 6.74, -14.96, -4.12], ["Si", 9.4, -12.26, -4.27], ["Si", 1.32, -17.65, -4.14], ["Si", 6.68, -17.61, -1.42], ["Si", 4.04, -6.8, -6.82], ["Si", 9.44, -14.88, -1.39], ["Si", 1.3, -20.39, -1.46], ["Si", 1.47, -20.42, -4.11], ["Si", 3.95, -17.59, -1.4], ["Si", -1.39, -12.27, -9.51], ["Si", 1.3, -9.52, -6.79], ["Si", -1.4, -14.98, -6.87], ["Si", 1.29, -12.23, -4.0], ["Si", 1.31, -12.24, -6.78], ["Si", 4.05, -9.47, -4.11], ["Si", 4.03, -9.51, -6.81], ["Si", -4.1, -14.98, -6.88], ["Si", -4.07, -14.99, -9.57], ["Si", -1.42, -12.22, -6.8], ["Si", 1.25, -14.94, -4.13], ["Si", 4.11, -12.25, -1.46], ["Si", 4.0, -12.23, -4.1], ["Si", 6.72, -9.49, -1.42], ["Si", 6.71, -9.46, -4.13], ["Si", -1.46, -14.95, -4.15], ["Si", 1.3, -17.61, -1.47], ["Si", 4.04, -14.94, 1.34], ["Si", 4.03, -14.95, -1.48], ["Si", 6.7, -12.2, 1.27], ["Si", 6.73, -12.22, -1.44], ["Si", -1.47, -17.69, -1.49], ["Si", -1.5, -17.53, -4.11], ["Si", 1.28, -14.93, -1.45], ["Si", 6.69, -14.92, 1.29], ["Si", -6.83, -12.29, -6.93], ["Si", 9.41, -12.2, 1.27], ["Si", -4.14, -9.54, -6.85], ["Si", -4.13, -12.28, -6.88], ["Si", -1.39, -9.56, -4.12], ["Si", -1.4, -9.58, -6.84], ["Si", 1.34, -6.81, -4.14], ["Si", -1.41, -12.26, -4.15], ["Si", 1.28, -9.44, -1.47], ["Si", 1.31, -9.54, -4.12], ["Si", 4.03, -6.77, -1.45], ["Si", 4.02, -6.81, -4.13], ["Si", -4.14, -12.27, -4.19], ["Si", -1.45, -14.94, -1.46], ["Si", 4.04, -9.44, 1.21], ["Si", 4.01, -9.5, -1.43], ["Si", -4.18, -14.94, -1.48], ["Si", -4.15, -14.95, -4.18], ["Si", -1.43, -12.24, -1.44], ["Si", 1.28, -15.04, 1.21], ["Si", 4.09, -12.17, 3.97], ["Si", 4.06, -12.2, 1.28], ["Si", 6.67, -9.5, 3.96], ["Si", 6.69, -9.48, 1.28], ["Si", -1.54, -15.02, 1.14], ["Si", 1.31, -4.09, -4.11], ["Si", -6.87, -9.63, -4.2], ["Si", -1.47, -17.68, 1.21], ["Si", -4.13, -6.91, -4.14], ["Si", -4.15, -9.58, -4.19], ["Si", -1.4, -6.85, -1.45], ["Si", -1.43, -6.82, -4.15], ["Si", 1.32, -4.1, -1.41], ["Si", -4.14, -12.26, -1.5], ["Si", -1.43, -9.49, 1.29], ["Si", -1.42, -9.54, -1.56], ["Si", 1.39, -6.8, 1.29], ["Si", 1.28, -6.8, -1.47], ["Si", -6.85, -12.28, -1.47], ["Si", -6.85, -12.28, -4.2], ["Si", -4.2, -9.63, -1.5], ["Si", -1.53, -12.24, 1.2], ["Si", 1.33, -9.35, 4.03], ["Si", 1.28, -9.41, 1.25], ["Si", 4.03, -6.73, 4.01], ["Si", 4.02, -6.76, 1.27], ["Si", -4.09, -12.21, 1.27], ["Si", -1.55, -15.15, 3.95], ["Si", -4.02, -4.05, -1.27], ["Si", 1.65, -11.8, 4.35], ["Si", 4.05, -9.43, 6.73], ["Si", 4.08, -9.37, 4.06], ["Si", -4.11, -14.91, 3.95], ["Si", -4.16, -14.95, 1.22], ["Si", 1.3, -1.39, -1.37], ["Si", -6.82, -6.87, -1.38], ["Si", -6.84, -9.58, -1.43], ["Si", -4.22, -6.84, -1.56], ["Si", 6.74, -12.17, -9.48], ["Si", -1.4, -4.1, -1.38], ["Si", -9.5, -9.56, -1.44], ["Si", -4.18, -9.6, 1.22], ["Si", 6.69, -14.96, -6.77], ["Si", -1.1, -6.49, 1.58], ["Si", 9.44, -12.24, -6.85], ["Si", 1.32, -4.06, 1.31], ["Si", 1.3, -17.72, -9.57], ["Si", -4.11, -12.21, 3.96], ["Si", 6.7, -17.6, -4.08], ["Si", -1.41, -9.51, 3.99], ["Si", 9.43, -14.9, -4.08], ["Si", 1.33, -6.75, 4.03], ["Si", 1.36, -20.41, -6.89], ["Si", -6.84, -12.24, 1.26], ["Si", 4.06, -17.7, -6.82], ["Si", 6.62, -20.24, -4.03], ["Si", 4.05, -9.51, -9.48], ["Si", 9.46, -17.55, -4.07], ["Si", 12.18, -14.9, -1.38], ["Si", 12.17, -14.9, -4.15], ["Si", 4.04, -20.36, -4.14], ["Si", -1.38, -15.04, -12.23], ["Si", 1.26, -12.16, -9.52], ["Cl", 2.19, -14.74, -9.31], ["Cl", -0.99, -19.98, -4.58], ["Cl", 1.06, -12.11, 2.33], ["Cl", 1.54, -12.0, -0.48], ["Cl", -0.95, -12.71, 4.36], ["Cl", -3.15, -6.8, 1.2], ["Ni", -0.08, -16.45, -10.96], ["Ni", 2.63, -13.5, -11.05], ["Ni", 5.44, -10.82, -10.85], ["Ni", -0.06, -19.1, -8.22], ["Ni", 2.64, -16.49, -8.06], ["Ni", 5.39, -13.4, -7.98], ["Ni", 8.12, -10.86, -8.16], ["Ni", 2.64, -19.04, -5.5], ["Ni", 5.38, -16.31, -5.44], ["Ni", 8.06, -13.62, -5.51], ["Ni", 5.26, -18.89, -2.74], ["Ni", 8.08, -16.27, -2.72], ["Ni", 10.88, -13.61, -2.8], ["Ni", -2.67, -13.67, -10.86], ["Ni", -2.76, -16.33, -8.23], ["Ni", -0.1, -13.53, -8.09], ["Ni", 2.64, -10.83, -8.15], ["Ni", 5.42, -8.17, -8.13], ["Ni", -0.11, -16.35, -5.46], ["Ni", 2.63, -13.58, -5.42], ["Ni", 5.37, -10.84, -5.43], ["Ni", -0.01, -18.98, -2.75], ["Ni", 2.65, -16.28, -2.82], ["Ni", 5.41, -13.62, -2.83], ["Ni", 8.02, -10.79, -2.84], ["Ni", 5.34, -16.28, -0.06], ["Ni", 8.02, -13.6, -0.01], ["Ni", -5.46, -13.67, -8.22], ["Ni", -2.8, -10.89, -8.19], ["Ni", -2.78, -13.62, -5.52], ["Ni", -0.04, -10.89, -5.46], ["Ni", 2.68, -8.17, -5.47], ["Ni", -2.86, -16.27, -2.78], ["Ni", -0.14, -13.64, -2.82], ["Ni", 2.74, -10.8, -2.82], ["Ni", 5.39, -8.11, -2.76], ["Ni", -0.13, -16.37, -0.15], ["Ni", 2.8, -13.73, -0.06], ["Ni", 5.39, -10.83, -0.09], ["Ni", 5.39, -13.56, 2.67], ["Ni", 8.03, -10.83, 2.63], ["Ni", -5.5, -10.94, -5.56], ["Ni", -2.73, -8.27, -5.48], ["Ni", -5.51, -13.6, -2.85], ["Ni", -2.82, -10.93, -2.86], ["Ni", -0.04, -8.13, -2.87], ["Ni", 2.68, -5.43, -2.8], ["Ni", -2.87, -13.61, -0.17], ["Ni", -0.2, -10.74, -0.12], ["Ni", 2.68, -8.08, -0.12], ["Ni", -2.88, -16.38, 2.54], ["Ni", -0.25, -13.9, 2.52], ["Ni", 2.85, -10.62, 2.69], ["Ni", 5.36, -8.09, 2.62], ["Ni", 5.36, -10.83, 5.38], ["Ni", -8.2, -10.94, -2.82], ["Ni", -5.54, -8.3, -2.85], ["Ni", -2.75, -5.46, -2.79], ["Ni", -5.51, -10.99, -0.13], ["Ni", -2.84, -8.34, -0.31], ["Ni", -0.02, -5.44, -0.06], ["Ni", -5.46, -13.58, 2.57], ["Ni", -2.81, -10.83, 2.61], ["Ni", -0.05, -8.08, 2.67], ["Ni", 2.67, -5.42, 2.65], ["Ni", -2.83, -13.61, 5.36], ["Ni", 0.03, -10.67, 5.5], ["Ni", 2.7, -8.05, 5.41], ["Ni", -5.45, -16.26, 5.33]]}, "notes_on_the_results": {"doubts": ["In the relaxation up to 7 of a cell's atoms on sites moved by over 0.6 Å, so many of its defects may have changed their form, and the name says only how they began."]}, "run_times": ["relaxations with the learned potential PET-MAD, and not DFT, 4 runs (207 atoms): 50 to 118 s each on 4 vCPUs (AMD EPYC).", "PBEsol test for moments, in VASP, 4 runs (207 atoms): 1,333 to 2,189 s each on 32 vCPUs (AMD EPYC, Intel Xeon).", "PBEsol relaxation, in VASP, 5 runs (207 atoms): 436 to 3,680 s each on 32 vCPUs (AMD EPYC).", "r²SCAN single point with optical matrix elements, in VASP, 6 runs (207 atoms): 1,593 to 4,121 s each on 32 vCPUs (AMD EPYC).", "PBEsol single point with optical matrix elements, in VASP, 6 runs (207 atoms): 1,306 to 2,700 s each on 32 vCPUs (AMD EPYC, Intel Xeon).", "LDA single point with optical matrix elements, in VASP, 6 runs (207 atoms): 1,118 to 2,445 s each on 32 vCPUs (AMD EPYC, Intel Xeon)."]}